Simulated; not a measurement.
{"formula": "InSe", "space_group": "Fm-3m", "property": "Bader charges", "method": {"name": "r²SCAN, with Bader's analysis of the density", "program": "our DFT code", "known_error": "In our tests on over 100 crystals, our DFT code's and VASP's mean charges of an element differed by 0.01 e in the median, and by about 0.3 e at most, in perchlorates, where our DFT code's match a calculation with all the electrons."}, "notes": ["A Bader charge is not an oxidation state: in a salt it's usually smaller, and in an alloy it also counts how the atoms share the space.", "Our own script averages the atoms' charges, and gives any maximum of the density on a bond between two like atoms of a non-metal or metalloid to those atoms.", "Electrons between the atoms, as in an electride, count as an atom's unless the density has a maximum there."], "caution": "The crystal's structure or ground state is in some doubt; see the notes after the results.", "values": {"mean_charges_e": {"In": 0.89, "Se": -0.89}, "mean_basin_volumes_Å3": {"In": 21.0, "Se": 29.3}}, "structure": {"cell": {"a": 5.862}, "sites": [["In", "4a", 0, 0, 0], ["Se", "4b", 0.5, 0.5, 0.5]], "relaxed_in": "r²SCAN", "starting_structure": "a calculated one from the Materials Cloud three-dimensional crystals database, as copied in the data set Massive Atomic Diversity"}, "ground_state": {"method": "r²SCAN", "program": "our DFT code", "energy_above_hull_meV_per_atom": 134, "magnetic_order": "none"}, "notes_on_the_results": {"notes": ["The remaining notes are on the crystal's structure and ground state.", "The crystal lies 134 meV per atom above another structure of this formula, one from the Materials Project in space group P6_3/mmc."]}, "run_times": {"this_property": ["Our DFT code, r²SCAN single point with Bader charges (2 atoms, 16×16×16 k-mesh): 5 s on 4 vCPUs (AMD EPYC)."]}}